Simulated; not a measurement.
{"formula": "Pd2AsSe3", "space_group": "C2/m", "property": "relaxed structure and formation energy", "method": {"name": "r²SCAN", "program": "dft", "known_error": "On compounds other than oxides and halides in our tests, it missed measured formation enthalpies by 0.06 eV per atom and volumes by 1.6% on average. Its competing phases and elements may have used any of our builds. Put on one zero, their energies agreed within 0.13 meV per atom in nine of ten, but about one magnetic run in fifty ended in another state."}, "notes": ["A learned potential took the relaxation's first steps, and DFT finished it. No distortion of lower symmetry was looked for, except any that an order of spins or orbitals brings, so the crystal may be unstable against one.", "The hull is built from a list of measured and predicted phases of these elements, in the same method. Most of those were relaxed by a learned potential and then loosely by DFT, which in a few left the potential's cell as it was.", "In our tests the cohesive energies of 22 transition metals missed by 0.4 eV per atom on average, and a compound carries its elements' errors in proportion.", "The states at the Fermi level are averaged over about 0.1 eV.", "A label such as Pd1 counts that element's sites, in the structure's order.", "Our list of phases has no other structure of this formula, so none was compared."], "values": {"formation_energy_eV_per_atom": -0.255, "energy_above_hull_meV_per_atom": 99, "cohesive_energy_eV_per_atom": 3.36, "band_gap_eV": 0.0, "states_at_fermi_level_per_eV_per_atom": 0.36, "unenhanced_sommerfeld_coefficient_mJ_per_K2_per_mol_of_atoms": 0.84, "density_g_per_cm3": 7.31, "volume_Å3_per_atom": 19.85, "magnetic_order": "none", "dimensions_of_bonding": 3, "is_polar": false, "nearest_neighbours_Å": {"Pd–Se": 2.48, "Pd–As": 2.54}, "neighbours": {"Pd1": "4 Se at 2.50 Å and 2 As at 2.54 Å [PdSe₄As₂ octahedron, angles 84 to 96°]", "Pd2": "6 Se (2 at 2.48 and 4 at 2.70 Å) [PdSe₆ octahedron, angles 79 to 101°]", "Pd3": "4 Se at 2.49 Å and 2 As at 2.72 Å [PdSe₄As₂ octahedron, angles 81 to 99°]", "As": "3 Pd (1 at 2.54 and 2 at 2.72 Å) and 2 Se at 2.67 Å", "Se1": "3 Pd (1 at 2.48 and 2 at 2.49 Å)", "Se2": "3 Pd (1 at 2.49, 1 at 2.50 and 1 at 2.70 Å) and 1 As at 2.67 Å"}, "shortest_distances_of_other_pairs_Å": {"Pd–Pd": 3.75}, "lowest_mixture_of_other_formulas": [{"formula": "PdSe2", "space_group": "Pbca", "share_of_atoms": 0.5, "formation_energy_eV_per_atom": -0.325, "structure_is_from": "the Materials Project"}, {"formula": "PdAsSe", "space_group": "P2_13", "share_of_atoms": 0.5, "formation_energy_eV_per_atom": -0.383, "structure_is_from": "the Materials Project"}], "energy_above_that_mixture_meV_per_atom": 99}, "structure": {"cell": {"a": 13.446, "b": 7.501, "c": 4.729, "beta": 92.72}, "sites": [["Pd", "2a", 0, 0, 0], ["Pd", "2b", 0, 0.5, 0], ["Pd", "4e", 0.25, 0.25, 0], ["As", "4i", 0.148, 0, 0.6869], ["Se", "4i", 0.3404, 0, 0.2431], ["Se", "8j", 0.097, 0.231, 0.2759]], "relaxed_in": "r²SCAN", "before_relaxation": {"source": "a calculated one from the Alexandria database", "space_group": "C2/m", "cell": {"a": 13.641, "b": 7.524, "c": 4.738, "beta": 92.76}, "sites": [["Pd", "2a", 0, 0, 0], ["Pd", "2b", 0, 0.5, 0], ["Pd", "4e", 0.25, 0.25, 0], ["As", "4i", 0.1486, 0, 0.6919], ["Se", "4i", 0.3408, 0, 0.2477], ["Se", "8j", 0.0972, 0.2324, 0.2751]]}}, "notes_on_the_results": {"notes": ["Through their 4 Se, Pd1 and Pd3 each share edges with 2 Pd, and corners with 4 Pd (Pd–Se–Pd 98 to 101°). Through its 6 Se, Pd2 shares edges with 6 Pd. That count leaves out As.", "The formation energy is relative to fcc Pd (ferromagnetic in r²SCAN, unlike the real metal; the moments lower that metal by about 10 meV per Pd atom), black As (not its usual form) and trigonal Se.", "No lower state came from starting with parallel or opposed spins."]}, "run_times": {"relaxation_and_ground_state": ["The learned potential PET-MAD, first guess at the structure, which DFT may not use (12 atoms): 7 s on 4 vCPUs (AMD EPYC).", "r²SCAN single point, 3 runs (12 atoms): from 31 s (144 k-points, light settings) to 36 s (192 k-points, light settings) on 4 vCPUs (Intel Xeon), summing to 1.7 min.", "r²SCAN single point, 9 runs: from 13 s (12 atoms, 240 k-points, light settings) to 2.0 min (24 atoms, 120 k-points, spin-polarised, light settings) on 16 vCPUs, summing to 5.8 min.", "r²SCAN relaxation (12 atoms, 175 k-points, 8 steps): 26 s on 16 vCPUs (Intel Xeon).", "r²SCAN single point with band energies (12 atoms, 192 k-points, bands at 273 k-points): 35 s on 16 vCPUs (Intel Xeon).", "Together these used 1.9 vCPU-hours."]}}